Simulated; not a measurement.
{"formula": "NbV6Sn6", "space_group": "P6/mmm", "property": "plasma frequency and Fermi velocity", "method": {"name": "r²SCAN", "program": "The DFT code and BoltzTraP2 26.3.1", "known_error": "In our tests on 28 metals, its plasma frequencies missed the measured ones by 13% in the median and were mostly too high, most of all in the magnets Fe and FeSn, at 1.7 and 2.6 times the measured."}, "notes": ["BoltzTraP2 interpolated the bands from 2802 irreducible k-points. The sums over the Fermi surface are at 300 K, without spin–orbit coupling, averaged over magnetic domains. The plasma frequency is Drude's, unscreened. All electrons are taken to have one mean free path λ, which isn't calculated. Correlations that make electrons heavier are left out.", "These are the figures of the magnetic order that is given, and can change much with that order.", "The remaining notes are on the crystal's structure and ground state.", "r²SCAN puts grey tin, the reference for Sn, about 0.1 eV per atom too far below white tin, the metal (against the real difference in Mehl et al., arXiv:2010.07168). So a metal's formation energy can be about 0.1 eV too high for each Sn atom, as our fit to measured intermetallics also finds, with a wide scatter. That changes its energy above the hull only where elemental Sn is a competing phase.", "r²SCAN can give a metal moments that are too large, or that the real one lacks, and can choose the wrong order."], "caution": "The crystal's structure or ground state is in some doubt; see the notes after the results.", "values": {"plasma_frequency_eV": 2.3, "rms_fermi_velocity_1e5_m_per_s": 2.99, "resistivity_times_mean_free_path_1e-16_ohm_m2": 29.9, "lowest_plasma_frequency_eV": 2.27, "highest_plasma_frequency_eV": 2.35, "resistivity_times_mean_free_path_along_best_axis_1e-16_ohm_m2": 29.1, "resistivity_times_mean_free_path_along_worst_axis_1e-16_ohm_m2": 31.7, "spin_polarisation_of_current_percent": 11}, "structure": {"cell": {"a": 5.416, "c": 9.266}, "sites": [["Nb", "1a", 0, 0, 0], ["V", "6i", 0.5, 0, 0.2479], ["Sn", "2c", "1/3", "2/3", 0], ["Sn", "2d", "1/3", "2/3", 0.5], ["Sn", "2e", 0, 0, 0.3077]], "relaxed_in": "r²SCAN", "starting_structure": "a guess, made by putting other elements into another crystal's structure, and relaxing or resizing it with learned potentials"}, "ground_state": {"method": "r²SCAN", "program": "dft", "energy_above_hull_meV_per_atom": 14, "magnetic_order": "ferrimagnetic"}, "notes_on_the_results": {"notes": ["The plasma frequency is 2.27 eV in the ab plane and 2.35 along c, with a root mean square of 2.30.", "The resistivity times λ is 29.1 × 10⁻¹⁶ Ω m² in the ab plane and 31.7 along c, with a harmonic mean of 29.9.", "The mean plasma frequency is 1.71 eV for the majority spin and 1.53 eV for the minority spin, which add in squares. In these sums the two spins have 0.26 and 0.15 states per eV and atom, with root-mean-square velocities of 2.78 and 3.34 × 10⁵ m/s. With one relaxation time, the current's spin polarisation is 11%, in favour of the majority spin.", "The remaining notes are on the crystal's structure and ground state.", "In its magnetic order, a distortion strains the crystal by up to 0.3%, which is averaged out in the structure that is given."]}, "run_times": {"this_property": ["r²SCAN single point with band energies, 13 runs (13 atoms, 600 k-points, spin-polarised): from 43 s (bands at 72 k-points) to 1.7 min (bands at 701 k-points) on 16 vCPUs (AMD EPYC), summing to 16 min.", "BoltzTraP2, band interpolation and Boltzmann transport, 5 runs (13 atoms): from 4 s (15 bands, 72 irreducible k-points) to 55 s (17 bands, 2,802 irreducible k-points) on 4 vCPUs (AMD EPYC), summing to 80 s.", "Together these used 4.3 vCPU-hours."]}}